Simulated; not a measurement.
{"formula": "Hf2RuPd", "space_group": "Fm-3m", "property": "optical response and colour of a metal", "method": {"name": "r²SCAN", "program": "dft", "known_error": "In our tests on 21 metals, its reflectance near 633 nm missed the measured one by 4 percentage points in the median, but by 19 to 28 in copper, TiN and AuAl₂, and in an earlier test by 38 in VN."}, "notes": ["The spectrum is that of independent particles, without local fields or spin–orbit coupling. The free electrons' damping isn't calculated, but taken as 0.1 eV. The transitions between bands are smeared by 0.1 eV, and their lifetimes, which would smooth peaks and dips, are left out.", "A reflectance is a flat surface's at normal incidence, and the colour is that of its mirror reflection in daylight. They and ε are means over polarisations. The film is free-standing and has that mean ε, and the sunlight is AM1.5G. The sphere is far smaller than the wavelength, and a value for a range is a mean over photon energy. The dip is the lowest clear local minimum from 390 to 750 nm, and its place is only rough.", "The lowest plasmon is taken as the first energy at which ε₁ rises through zero with an ε₂ under 2, or under 5 if that zero is sharp. The strongest peak of energy loss can lie far higher. Over 8 eV ε₁ often grazes zero, so the plasmon can be many eV wide, and another zero could have counted. Its energy hasn't been tested against measurement."], "values": {"unscreened_plasma_energy_of_free_electrons_eV": 5.54, "lowest_plasmon_eV": 12.2, "interband_onset_eV": null, "reflectance_percent": {"450 nm": 38, "550 nm": 36, "633 nm": 51, "650 nm": 55}, "permittivity_at_633_nm": {"ε1": -3.6, "ε2": 8.8}, "dip_in_reflectance": {"wavelength_nm": 550, "reflectance_percent": 36}, "interband_ε2": {"0.5 eV": 39, "0.75 eV": 44, "1 eV": 44, "1.25 eV": 22, "1.5 eV": 20, "2 eV": 8.2, "3 eV": 11, "5 eV": 14}, "plasmonic_quality_−ε1/ε2_at_633_nm": 0.4, "colour_CIELAB": {"L*": 69, "a*": 9, "b*": 1, "C*": 9}, "sunlight_absorbed_by_an_opaque_piece_percent": 41, "daylight_through_a_10_nm_film_percent": 44, "absorption_of_a_small_sphere_in_water_um2_per_um3": {"400 to 700 nm": 19, "700 to 1350 nm": 5.3}, "mean_interband_ε2_from_800_to_2500_nm": 34}, "structure": {"cell": {"a": 6.541}, "sites": [["Hf", "8c", 0.25, 0.25, 0.25], ["Ru", "4a", 0, 0, 0], ["Pd", "4b", 0.5, 0.5, 0.5]], "relaxed_in": "r²SCAN", "starting_structure": "a calculated one from the Alexandria database"}, "ground_state": {"method": "r²SCAN", "program": "dft", "energy_above_hull_meV_per_atom": 89, "magnetic_order": "none"}, "notes_on_the_results": {"notes": ["The mean ε₁ first rises through zero at 2.12 eV, but with an ε₂ of 8.1 that is too damped to count as a plasmon. The lowest zero that is sharp, or has little loss, is the plasmon at 12.20 eV.", "Up to 8 eV, the mean ε₂ of the transitions between bands has local peaks of 50 at 0.9 eV and 15 at 4.4 eV. It is already over 1 at 0.3 eV, the lowest energy that is looked at, so no onset is given. A clear window, in which it stays under 1 just above the plasmon, is looked for only where the plasmon lies under 5 eV.", "Between 0.5 and 5 eV, a small sphere of it in water absorbs with its most prominent peak at 2.04 eV, where its cross-section for each volume is 25 μm² per μm³ and ε is −1.8 + 8.4i. By 5 eV that cross-section has risen further, to 35. The sphere's plasmon needs ε₁ near −3.5 and a small ε₂."]}, "run_times": {"this_property": ["r²SCAN single point with independent-particle optics (4 atoms, 1,024 k-points, 86 bands, k·p interpolation between the k-points): 51 s on 4 vCPUs (Intel Xeon)."]}}